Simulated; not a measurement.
{"formula": "SrMn(PO4)2", "space_group": "C2/m", "property": "quasiparticle band gap", "method": {"name": "G₀W₀ from r²SCAN, without phonons or spin–orbit coupling, but for the values that name the coupling", "program": "VASP 6.6.1", "known_error": "In our tests on 16 magnetic insulators of 3d metals, G₀W₀ from r²SCAN missed the measured gap, mostly an optical one, by 0.35 eV on average and by 1.1 at worst, and was usually too narrow."}, "notes": ["The d orbitals of Mn are filled as in the ground state, but neither r²SCAN nor G₀W₀ has a U.", "Whether the gap is direct is judged in the zone of the magnetic cell, which is twice as large as the crystal's primitive cell and folds its bands.", "Excitations within a partly filled d shell can absorb light far below this gap.", "VASP gives the quasiparticle levels, in the ground state's magnetic order, and our own scripts extrapolate them in k-points and basis and interpolate them between k-points.", "The remaining notes are on the crystal's structure and ground state.", "r²SCAN+U can choose the wrong magnetic order, or give one to a crystal that really has none."], "caution": "Some of these results are doubtful; see the notes after them.", "values": {"band_gap_eV": 3.82, "gap_type": "indirect, but nearly direct", "least_direct_gap_eV": 3.88, "numerical_error_eV": 0.18, "band_gap_with_spin_orbit_eV": 3.82, "band_gap_in_r²SCAN_eV": 2.23, "quasiparticle_weight_at_valence_top": 0.73, "quasiparticle_weight_at_conduction_bottom": 0.7}, "structure": {"cell": {"a": 7.866, "b": 5.122, "c": 7.309, "beta": 94.15}, "sites": [["Sr", "2a", 0, 0, 0], ["Mn", "2c", 0, 0, 0.5], ["P", "4i", 0.3685, 0, 0.7063], ["O", "4i", 0.2337, 0, 0.5455], ["O", "4i", 0.3086, 0, 0.8977], ["O", "8j", 0.0171, 0.2535, 0.3115]], "relaxed_in": "r²SCAN+U (U = 1.7 eV on Mn)", "starting_structure": "a calculated one from the Open Quantum Materials Database"}, "ground_state": {"method": "r²SCAN+U", "program": "our DFT code", "energy_above_hull_meV_per_atom": 0, "band_gap_eV": 2.12, "magnetic_order": "antiferromagnetic"}, "notes_on_the_results": {"notes": ["Other k-points, in another valley or along a flat band, lie so near an edge in energy that whether the gap is direct is too close to tell.", "In r²SCAN+U the valence-band top lies elsewhere.", "By their charge within the atoms' spheres, the states at the top are 61% O p and 24% Mn d, and those at the bottom 63% Mn d and 23% O p. In these runs r²SCAN's own gap is 2.23 eV. The electrons' permittivity ε∞, in the RPA on r²SCAN's orbitals, is 3.6 on the finest mesh. The quasiparticles' weights Z are 0.73 at the top and 0.70 at the bottom.", "Convergence: meshes of 8 and 12 k-points, with the screening and the empty bands cut off at 100 eV, put the two edge states 4.05 eV apart. Extrapolating the mesh changes that by −0.02 eV, and extrapolating the basis by −0.21 eV. These steps are numerical, and only their sum is G₀W₀'s gap. The basis's effect was found on a coarse mesh, in the chemical cell with parallel spins, with cutoffs of up to 370 eV, and carried to these states by a fit on their orbitals. The gap's numerical error is about ±0.18 eV, mostly from the basis.", "With spin–orbit coupling and the spins along c, the gap is 3.82 eV. The shifts are those of like states in PBEsol+U, at the edges' k-points and others near them in energy. They are found in a fixed potential, so any reordering of the d orbitals is left out."]}, "run_times": {"this_property": ["Our DFT code, r²SCAN+U single point with band energies (24 atoms, 144 k-points, bands at 5 k-points, spin-polarised): 42 s on 16 vCPUs (AMD EPYC)."]}}